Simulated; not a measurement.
{"formula": "YGa", "space_group": "Cmcm", "property": "electron–phonon coupling and superconductivity", "method": {"name": "An attempt at harmonic phonons and their coupling to the electrons by linear response in r²SCAN, without spin–orbit coupling, and then at the isotropic Eliashberg equations, with an assumed μ* of 0.13, the conventional value (arXiv:cond-mat/9604124), which we take at the phonons' root mean square energy", "program": "dft", "known_error": "In our tests on 39 superconductors it gave 0.3 to 5.5 times the measured transition temperature, and typically 1.3 times, on 20 its λ was typically 1.5 times the value inferred from experiment, and a few metals that hardly superconduct, or don't, got transitions of up to 12 K."}, "notes": ["The DFT code relaxed the crystal again in r²SCAN, where its volume is the same. Linear response gave its harmonic phonons and their coupling to the electrons, on a mesh that stands for a supercell 12 Å wide. The electrons' smearing of 0.4 eV, with which the phonons were calculated, can hide a weak charge-density wave. For the sums over the Fermi surface, the phonons and their coupling were interpolated onto a much denser mesh."], "caution": "Some of these results are doubtful; see the notes after them.", "structure": {"cell": {"a": 4.32, "b": 10.872, "c": 4.07}, "sites": [["Y", "4c", 0, 0.1394, 0.25], ["Ga", "4c", 0, 0.4261, 0.25]], "relaxed_in": "r²SCAN", "starting_structure": "a measured one from the Crystallography Open Database"}, "values": {"electron_phonon_coupling_lambda": null, "superconducting_temperature_K": null}, "ground_state": {"method": "r²SCAN", "program": "dft", "energy_above_hull_meV_per_atom": 0, "magnetic_order": "ferromagnetic"}, "notes_on_the_results": {"notes": ["No value is given. The ground state has moments, which a run in PBEsol didn't keep, and this calculation is of the crystal without them.", "The run's numbers follow all the same. They may be far off.", "Coupling: λ = 0.46, with 0.91 states per eV per atom at r²SCAN's Fermi level. The density of states is averaged over much less than 0.1 eV, and a mean over that range differs from it. The phonons that couple have a logarithmic mean of 15.0 meV and a root mean square of 16.4 meV, so λ⟨ω²⟩ = 125 meV². That product goes inversely as the mass of the atoms that move, so it weighs light atoms most, and compares the strength of scattering only between crystals of like masses. The highest phonon is 25.1 meV.", "Phonons under 15.2 meV give half of λ. By wavevector, the 41% of the zone that couples most strongly gives half. The three lowest of the 12 branches give 29%. By the atoms that move, Y gives 0.24 and Ga gives 0.22.", "Transition: the isotropic Eliashberg equations give 0.77 K with an assumed repulsion of μ* = 0.13 at the phonons' root mean square energy, 1.4 K with 0.10 and 0.35 K with 0.16. McMillan's formula gives 0.86 K, and Allen and Dynes's 0.87 K.", "The anisotropic equations, which let the gap vary over the Fermi surface as it can in a clean crystal, and follow the density of states away from the Fermi level, give 1.2 K. At a quarter of that temperature, the middle 90% of the states at the Fermi level have gaps of 0.09 to 0.23 meV, a spread of 84% of their mean.", "The coupling makes the electrons 1 + λ = 1.46 times as heavy, and with that their heat capacity over the temperature is γ = 6.31 mJ/(mol K²) per formula unit. The bands alone give a plasma energy of E = 3.2 eV and a Fermi speed of v = 0.32 × 10⁶ m/s, in the mean over directions. Without defects, the London penetration depth is then ħc√(1 + λ)/E = 75 nm. Mitrović's fit gives a superconducting gap of Δ = 0.117 meV for the isotropic transition, and so a coherence length of ħv/(πΔ(1 + λ)) = 387 nm.", "With an eighth of the points on the mesh for the Fermi surface, λ comes out within 1%, and the transition within 0.1 K. The full mesh's density of states is within 3% of the converged one. The phonons' own mesh wasn't refined. The phonons were calculated directly at none of the wavevectors that would double the primitive cell, so an instability there could be missed.", "The Fermi level lies on a narrow peak, where the density of states is 33% above its mean over about 0.2 eV either way. The smeared phonons don't feel that peak, and scattering would wash it out, so λ may be too high. Spin fluctuations are left out, and if they are strong here they would lower the transition, or remove it.", "The remaining notes are on the crystal's structure and ground state.", "DFT often gives a metal weak moments that the real one lacks, so this one's may not be real."]}, "run_times": {"this_property": ["r²SCAN single point (4 atoms, 120 k-points): 4 s on 4 vCPUs (AMD EPYC).", "r²SCAN relaxation (4 atoms, 400 k-points, 4 steps): 10 s on 4 vCPUs (AMD EPYC).", "r²SCAN relaxation (4 atoms, 2,160 k-points, 3 steps): 9 s on 16 vCPUs (AMD EPYC).", "r²SCAN DFPT electron–phonon coupling with its ground state, Boltzmann resistivity and Eliashberg equations (4 atoms, 9×9×9 k-mesh, 3×3×3 q-mesh, 20×20×20 fine k- and q-mesh): 7.0 min on 60 vCPUs (Intel Xeon).", "Together these used 7.1 vCPU-hours."]}}